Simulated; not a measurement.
{"formula": "Ti2CrCoRh2Al2", "space_group": "P-4m2", "property": "relaxed structure and formation energy", "method": {"name": "r²SCAN", "program": "dft", "known_error": "On magnetic metals in our tests, it missed measured formation enthalpies by 0.08 eV per atom and volumes by 2% on average. Its competing phases and elements may have used any of our builds. Put on one zero, their energies agreed within 0.13 meV per atom in nine of ten, but about one magnetic run in fifty ended in another state."}, "notes": ["A learned potential took the relaxation's first steps, and DFT finished it. No distortion of lower symmetry was looked for, except any that an order of spins or orbitals brings, so the crystal may be unstable against one.", "The hull is built from a list of measured and predicted phases of these elements, in the same method. Most of those were relaxed by a learned potential and then loosely by DFT, which in a few left the potential's cell as it was.", "In our tests the cohesive energies of 22 transition metals missed by 0.4 eV per atom on average, and a compound carries its elements' errors in proportion.", "A label such as Rh1 counts that element's sites, in the structure's order.", "Our list of phases has no other structure of this formula, so none was compared.", "r²SCAN puts the magnetic metals Cr, Fe and Co too low in energy beside many of their compounds, so one that has been made can seem unstable, most of all where that element is among its competing phases. In our tests, the formation energies of CoSb, Co₂P, Zr₂Co, HfCo₂, FeGe, FeSi and Cr₃Si lay about 0.1 to 0.2 eV per atom above measured ones, but those of Pt's alloys with Cr or Fe (CrPt₃, FePt, FePt₃ and Fe₃Pt) lay about as far below.", "r²SCAN can give a metal moments that are too large, or that the real one lacks, and can choose the wrong order."], "caution": "Some of these results are doubtful; see the notes after them.", "values": {"formation_energy_eV_per_atom": -0.747, "energy_above_hull_meV_per_atom": 10, "cohesive_energy_eV_per_atom": 5.2, "band_gap_eV": 0.0, "states_at_fermi_level_per_eV_per_atom": 0.2, "unenhanced_sommerfeld_coefficient_mJ_per_K2_per_mol_of_atoms": 0.46, "density_g_per_cm3": 7.05, "volume_Å3_per_atom": 13.73, "magnetic_order": "ferrimagnetic", "kind_of_order_is_decided_in_this_method": true, "net_moment_μB_per_formula_unit": 1.0, "dimensions_of_bonding": 3, "is_polar": false, "nearest_neighbours_Å": {"Co–Al": 2.58, "Rh–Al": 2.58, "Ti–Co": 2.59, "Ti–Rh": 2.59, "Ti–Cr": 2.63}, "neighbours": {"Ti": "2 Co at 2.59 Å, 4 Rh (2 at 2.59 and 2 at 2.63 Å), 2 Cr at 2.63 Å and 5 Al (1 at 2.94 and 4 at 3.01 Å)", "Cr": "4 Ti at 2.63 Å, 4 Al at 2.65 Å and 6 Rh (4 at 3.01 and 2 at 3.03 Å)", "Co": "4 Al at 2.58 Å, 4 Ti at 2.59 Å and 6 Rh (4 at 3.01 and 2 at 3.03 Å)", "Rh1": "4 Ti at 2.63 Å, 4 Al at 2.65 Å, 4 Cr at 3.01 Å and 2 Co at 3.03 Å", "Rh2": "4 Al at 2.58 Å, 4 Ti at 2.59 Å, 4 Co at 3.01 Å and 2 Cr at 3.03 Å", "Al": "2 Co at 2.58 Å, 4 Rh (2 at 2.58 and 2 at 2.65 Å), 2 Cr at 2.65 Å and 5 Ti (1 at 2.94 and 4 at 3.01 Å)"}, "lowest_mixture_of_other_formulas": [{"formula": "Rh2TiAl", "space_group": "I4/mmm", "share_of_atoms": 0.286, "formation_energy_eV_per_atom": -1.077, "structure_is_from": "OQMD"}, {"formula": "Ti13Rh8Al9", "space_group": "R3m", "share_of_atoms": 0.268, "formation_energy_eV_per_atom": -0.801, "structure_is_by_analogy": true}, {"formula": "Co2TiAl", "space_group": "Fm-3m", "share_of_atoms": 0.25, "formation_energy_eV_per_atom": -0.604, "structure_is_from": "the Materials Project"}, {"formula": "Cr", "share_of_atoms": 0.125}, {"formula": "RhAl", "space_group": "Pm-3m", "share_of_atoms": 0.071, "formation_energy_eV_per_atom": -1.167, "structure_is_from": "the Materials Project"}], "energy_above_that_mixture_meV_per_atom": 10}, "structure": {"cell": {"a": 4.255, "c": 6.069}, "sites": [["Ti", "2g", 0, 0.5, 0.2559], ["Cr", "1a", 0, 0, 0], ["Co", "1c", 0.5, 0.5, 0.5], ["Rh", "1b", 0.5, 0.5, 0], ["Rh", "1d", 0, 0, 0.5], ["Al", "2g", 0, 0.5, 0.7402]], "relaxed_in": "r²SCAN", "before_relaxation": {"source": "a calculated one from the Open Quantum Materials Database", "space_group": "P-4m2", "cell": {"a": 4.259, "c": 6.032}, "sites": [["Ti", "2g", 0, 0.5, 0.2517], ["Cr", "1a", 0, 0, 0], ["Co", "1c", 0.5, 0.5, 0.5], ["Rh", "1b", 0.5, 0.5, 0], ["Rh", "1d", 0, 0, 0.5], ["Al", "2g", 0, 0.5, 0.7451]]}}, "notes_on_the_results": {"notes": ["The states at the Fermi level are averaged over about 0.1 eV. Its bands overlap so little that this average may be what gives it most of them, so they and the Sommerfeld coefficient are only rough.", "The formation energy is relative to ω-Ti (lower in r²SCAN than its usual form), antiferromagnetic bcc Cr, ferromagnetic fcc Co (lower in r²SCAN than its usual form), fcc Rh and fcc Al.", "It has no gap, as the valence and conduction bands overlap, by at least 0.18 eV."]}, "run_times": {"relaxation_and_ground_state": ["The learned potential PET-OMat, first guess at the structure, which DFT may not use (8 atoms): 12 s on 4 vCPUs (AMD EPYC).", "r²SCAN single point, 9 runs: from 8 s (8 atoms, 256 k-points, light settings) to 36 s (16 atoms, 128 k-points, spin-polarised, light settings) on 4 vCPUs (AMD EPYC), summing to 3.3 min.", "r²SCAN single point, 4 runs (spin-polarised, light settings): from 12 s (16 atoms, 128 k-points) to 22 s (32 atoms, 64 k-points) on 16 vCPUs (AMD EPYC), summing to 69 s.", "r²SCAN relaxation, 2 runs (8 atoms, spin-polarised): 17 s (768 k-points, 4 steps) and 19 s (384 k-points, 6 steps) on 16 vCPUs (AMD EPYC).", "r²SCAN single point with band energies, 3 runs (8 atoms, 768 k-points, spin-polarised): from 16 s (bands at 45 k-points) to 30 s (bands at 606 k-points) on 16 vCPUs (AMD EPYC), summing to 65 s.", "r²SCAN single point with band energies, 2 runs (8 atoms, 768 k-points, spin-polarised): 33 s (bands at 7 k-points) and 36 s (bands at 31 k-points) on 4 vCPUs (AMD EPYC).", "Together these used 64 vCPU-minutes."]}}